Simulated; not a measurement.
{"formula": "C6H10ClNO", "space_group": "C2/c", "property": "spin–orbit splittings at the band edges", "method": {"name": "r²SCAN with spin–orbit coupling", "program": "dft", "known_error": "In our tests on 11 semiconductors with no atom heavier than tellurium, r²SCAN's split-off energies were typically 5% under the measured ones (in Carrier and Wei, arXiv:cond-mat/0403409), while its gaps are usually too narrow, and its spin splittings have had only one test against measurement (Sakano et al., arXiv:1205.3005)."}, "notes": ["The bands, and so the gap, were made self-consistent with spin–orbit coupling, with no atom moved.", "The crystal has an inversion, which with time reversal keeps every level twofold, so no band's spins are split.", "Coordinates of k are in the reciprocal axes of the conventional cell.", "The remaining notes are on the crystal's structure and ground state.", "In a crystal of molecules, the gap in r²SCAN+rVV10 was typically 35 to 45% narrower than by G₀W₀ in our tests."], "structure": {"cell": {"a": 18.074, "b": 7.19, "c": 10.82, "beta": 102.02}, "sites": [["C", "8f", 0.0893, 0.2347, 0.3792], ["C", "8f", 0.1104, 0.0306, 0.4022], ["C", "8f", 0.1073, 0.038, 0.0342], ["C", "8f", 0.1403, 0.3742, 0.4624], ["C", "8f", 0.1471, 0.3608, 0.6046], ["C", "8f", 0.1909, 0.1942, 0.6691], ["H", "8f", 0.031, 0.2564, 0.3902], ["H", "8f", 0.0544, 0.0049, 0.56], ["H", "8f", 0.0714, 0.0543, 0.8338], ["H", "8f", 0.0899, 0.2697, 0.281], ["H", "8f", 0.1088, 0.1898, 0.0365], ["H", "8f", 0.1208, 0.5147, 0.4333], ["H", "8f", 0.1672, 0.0038, 0.3856], ["H", "8f", 0.1761, 0.483, 0.6508], ["H", "8f", 0.1981, 0.3643, 0.4464], ["H", "8f", 0.2053, 0.0802, 0.1794], ["O", "8f", 0.247, 0.2221, 0.7556], ["N", "8f", 0.1711, 0.0221, 0.6314], ["Cl", "8f", 0.0548, 0.3663, 0.6474]], "relaxed_in": "r²SCAN+rVV10", "starting_structure": "a measured one from the Crystallography Open Database"}, "values": {"r²SCAN_gap_without_the_coupling_eV": 4.43, "r²SCAN_gap_with_the_coupling_eV": 4.43, "valence_top_at": "near k = (0.75, 0, 0.33)", "conduction_bottom_at": "zone-boundary point k = (1, 0, 0)", "valence_spin_splitting_meV": 0, "valence_spin_splitting_coefficient_α_eV_Å": 0, "conduction_spin_splitting_meV": 0, "conduction_spin_splitting_coefficient_α_eV_Å": 0}, "ground_state": {"method": "r²SCAN+rVV10", "program": "dft", "energy_above_hull_meV_per_atom": 181, "magnetic_order": "none"}, "notes_on_the_results": {"notes": ["Without the coupling, neither edge is a threefold level that lies clear of the other bands, so no split-off energy is given.", "The remaining notes are on the crystal's structure and ground state.", "Its volume ends 8% smaller than in the measured structure from which it began. The calculation leaves out thermal and zero-point expansion."]}, "run_times": {"this_property": ["r²SCAN single point, 2 runs (76 atoms): 13 s (16 k-points) and 26 s (72 k-points) on 16 vCPUs (Intel Xeon).", "r²SCAN single point with band energies, 2 runs (76 atoms, 16 k-points): 27 s (bands at 22 k-points) and 30 s (bands at 47 k-points) on 16 vCPUs (Intel Xeon).", "r²SCAN+SOC single point with band energies (76 atoms, 16 k-points, with a search for the band edges over many further k-points): 45 s on 16 vCPUs (Intel Xeon).", "Together these used 38 vCPU-minutes."]}}